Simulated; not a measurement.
{"formula": "Ba2SrV2O8", "space_group": "R3m", "property": "infrared spectrum", "method": {"name": "r²SCAN, from the harmonic vibrations at Γ and the Born charges", "program": "dft", "known_error": "In our tests of r²SCAN on 200 measured infrared and Raman lines of 41 crystals, half of the frequencies were within 1.6% and nine in ten within 7%, soft ones worst, but no intensity was compared with a measurement."}, "notes": ["By symmetry, the optical modes are 10A1 + 12E, seen in both Raman and infrared spectra; and 2A2, seen in neither.", "Only a few kinds of bond are examined in naming a mode's motion, so it may also stretch others.", "The lines are at their harmonic, transverse frequencies, and a negative one is imaginary. Stability away from Γ wasn't calculated. Intensities are areas, averaged over directions and for a mole of the formula as it's written. A relative one has the largest as 100, and is null where symmetry forbids the line. Brackets give the direction of the field that is absorbed. Only the main shares of the kinetic energy are given.", "The remaining notes are on the crystal's structure and ground state.", "In our tests on thirteen oxides of pentavalent V, the gap in r²SCAN was from 13% narrower than the measured one to 30% wider, and more often wider."], "caution": "Some of these results are doubtful; see the notes after them.", "values": {"infrared_active_lines": 22, "strongest_line_cm-1": null, "as_calculated_for_the_unstable_structure": {"strongest_line_cm-1": 809, "its_intensity_km_per_mol": 2980, "total_intensity_km_per_mol": 8804, "highest_polar_longitudinal_frequency_cm-1": 935, "lines": [{"frequency_cm-1": -110, "symmetry": "A2", "relative_intensity": null, "raman_active": false, "kinetic_energy": "O 100%", "motion": "turns VO₄ groups"}, {"frequency_cm-1": 48, "symmetry": "E (⊥ c)", "relative_intensity": 0, "raman_active": true, "kinetic_energy": "Ba 58%, O 21%, Sr 20%"}, {"frequency_cm-1": 74, "symmetry": "E (⊥ c)", "relative_intensity": 24, "raman_active": true, "kinetic_energy": "Sr 48%, O 35%"}, {"frequency_cm-1": 117, "symmetry": "E (⊥ c)", "relative_intensity": 5, "raman_active": true, "kinetic_energy": "Ba 63%, O 17%"}, {"frequency_cm-1": 118, "symmetry": "A1 (∥ c)", "relative_intensity": 0, "raman_active": true, "kinetic_energy": "Sr 57%, Ba 37%"}, {"frequency_cm-1": 132, "symmetry": "E (⊥ c)", "relative_intensity": 3, "raman_active": true, "kinetic_energy": "O 54%, V 36%", "motion": "shifts VO₄ groups"}, {"frequency_cm-1": 146, "symmetry": "A1 (∥ c)", "relative_intensity": 0, "raman_active": true, "kinetic_energy": "Ba 78%, Sr 20%"}, {"frequency_cm-1": 149, "symmetry": "A2", "relative_intensity": null, "raman_active": false, "kinetic_energy": "O 100%", "motion": "turns VO₄ groups"}, {"frequency_cm-1": 162, "symmetry": "A1 (∥ c)", "relative_intensity": 14, "raman_active": true, "kinetic_energy": "V 35%, O 35%, Ba 22%", "motion": "shifts VO₄ groups"}, {"frequency_cm-1": 170, "symmetry": "E (⊥ c)", "relative_intensity": 3, "raman_active": true, "kinetic_energy": "O 82%", "motion": "turns VO₄ groups"}, {"frequency_cm-1": 191, "symmetry": "E (⊥ c)", "relative_intensity": 5, "raman_active": true, "kinetic_energy": "O 92%", "motion": "turns VO₄ groups"}, {"frequency_cm-1": 201, "symmetry": "A1 (∥ c)", "relative_intensity": 5, "raman_active": true, "kinetic_energy": "V 46%, O 37%, Ba 16%", "motion": "shifts VO₄ groups"}, {"frequency_cm-1": 327, "symmetry": "E (⊥ c)", "relative_intensity": 0, "raman_active": true, "kinetic_energy": "O 96%", "motion": "bends VO₄ groups"}, {"frequency_cm-1": 352, "symmetry": "E (⊥ c)", "relative_intensity": 2, "raman_active": true, "kinetic_energy": "O 86%", "motion": "bends VO₄ groups"}, {"frequency_cm-1": 364, "symmetry": "E (⊥ c)", "relative_intensity": 0, "raman_active": true, "kinetic_energy": "O 87%", "motion": "bends VO₄ groups"}, {"frequency_cm-1": 378, "symmetry": "A1 (∥ c)", "relative_intensity": 8, "raman_active": true, "kinetic_energy": "O 79%, V 20%", "motion": "bends VO₄ groups"}, {"frequency_cm-1": 386, "symmetry": "E (⊥ c)", "relative_intensity": 0, "raman_active": true, "kinetic_energy": "O 80%, V 20%", "motion": "bends VO₄ groups"}, {"frequency_cm-1": 428, "symmetry": "A1 (∥ c)", "relative_intensity": 0, "raman_active": true, "kinetic_energy": "O 92%", "motion": "bends VO₄ groups"}, {"frequency_cm-1": 791, "symmetry": "E (⊥ c)", "relative_intensity": 47, "raman_active": true, "kinetic_energy": "O 63%, V 37%", "motion": "stretches V–O antisymmetrically"}, {"frequency_cm-1": 809, "symmetry": "E (⊥ c)", "relative_intensity": 100, "raman_active": true, "kinetic_energy": "O 64%, V 36%", "motion": "stretches V–O antisymmetrically"}, {"frequency_cm-1": 822, "symmetry": "A1 (∥ c)", "relative_intensity": 58, "raman_active": true, "kinetic_energy": "O 68%, V 32%", "motion": "stretches V–O antisymmetrically"}, {"frequency_cm-1": 842, "symmetry": "A1 (∥ c)", "relative_intensity": 6, "raman_active": true, "kinetic_energy": "O 84%, V 16%", "motion": "stretches V–O"}, {"frequency_cm-1": 861, "symmetry": "A1 (∥ c)", "relative_intensity": 6, "raman_active": true, "kinetic_energy": "O 83%, V 17%", "motion": "stretches V–O"}, {"frequency_cm-1": 883, "symmetry": "A1 (∥ c)", "relative_intensity": 7, "raman_active": true, "kinetic_energy": "O 97%", "motion": "stretches V–O symmetrically"}]}}, "structure": {"cell": {"a": 5.728, "c": 20.931}, "sites": [["Ba", "3a", 0, 0, 0], ["Ba", "3a", 0, 0, 0.2041], ["Sr", "3a", 0, 0, 0.4094], ["V", "3a", 0, 0, 0.6121], ["V", "3a", 0, 0, 0.7957], ["O", "3a", 0, 0, 0.5304], ["O", "3a", 0, 0, 0.8766], ["O", "9b", 0.1628, 0.8372, 0.7687], ["O", "9b", 0.1714, 0.8286, 0.3075]], "relaxed_in": "r²SCAN", "starting_structure": "a calculated one from the Materials Project"}, "ground_state": {"method": "r²SCAN", "program": "dft", "energy_above_hull_meV_per_atom": 9, "magnetic_order": "none"}, "notes_on_the_results": {"notes": ["No line or strength counts as a value, since the structure is unstable.", "The Born charges, as means over directions and each element's atoms, are 2.89 for Ba, 2.87 for Sr, 3.37 for V and −1.92 for O. A line's dipole needn't follow from the mean Born charges, since their principal values run from 2.44 to 3.52 for Ba and from −3.50 to −0.99 for O.", "An imaginary frequency means that in r²SCAN the crystal would distort along that vibration. Moving the atoms along the vibration at 110i cm⁻¹ would lower the space group to R3."]}, "run_times": {"this_property": ["r²SCAN DFPT Γ-point phonons, permittivity and Born charges with their ground state (13 atoms, 4×4×4 k-mesh, further k-points of its own for the field's response): 22 s on 16 vCPUs (AMD EPYC)."]}}